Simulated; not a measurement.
{"formula": "Sr4PdIn", "space_group": "C2/c", "property": "Bader charges", "method": {"name": "r²SCAN, with Bader's analysis of the density", "program": "our DFT code", "known_error": "In our tests on over 100 crystals, our DFT code's and VASP's mean charges of an element differed by 0.01 e in the median, and by about 0.3 e at most, in perchlorates, where our DFT code's match a calculation with all the electrons."}, "notes": ["A Bader charge is not an oxidation state: in a salt it's usually smaller, and in an alloy it also counts how the atoms share the space.", "Our own script averages the atoms' charges, and gives any maximum of the density on a bond between two like atoms of a non-metal or metalloid to those atoms.", "Electrons between the atoms, as in an electride, count as an atom's unless the density has a maximum there."], "caution": "The crystal's structure or ground state is in some doubt; see the notes after the results.", "values": {"mean_charges_e": {"Sr": 1.13, "Pd": -1.94, "In": -2.59}, "mean_basin_volumes_Å3": {"Sr": 28.3, "Pd": 45.1, "In": 73.0}}, "structure": {"cell": {"a": 10.118, "b": 14.905, "c": 7.172, "beta": 121.21}, "sites": [["Sr", "8f", 0.1189, 0.1745, 0.085], ["Sr", "8f", 0.2113, 0.4397, 0.2874], ["Pd", "4e", 0, 0.0042, 0.25], ["In", "4e", 0, 0.6354, 0.25]], "relaxed_in": "r²SCAN", "starting_structure": "a calculated one from the Alexandria database"}, "ground_state": {"method": "r²SCAN", "program": "our DFT code", "energy_above_hull_meV_per_atom": 63, "magnetic_order": "ferromagnetic", "kind_of_order_is_decided_in_this_method": false}, "notes_on_the_results": {"notes": ["The remaining notes are on the crystal's structure and ground state.", "The magnetic order is undecided, since no order with opposed spins was tried. DFT often gives a metal weak moments that the real one lacks, so this one's may not be real."]}, "run_times": {"this_property": ["Our DFT code, r²SCAN single point with Bader charges (12 atoms, 192 k-points, spin-polarised): 83 s on 16 vCPUs (AMD EPYC)."]}}